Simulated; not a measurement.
{"formula": "Hf2ZrCo", "space_group": "P4/mmm", "property": "magnetocrystalline anisotropy and orbital moments", "method": {"name": "r²SCAN with spin–orbit coupling, in the projected form, by second variation, summed by tetrahedra", "program": "dft", "known_error": "On 20 ferromagnetic metals in our tests, given their measured structures and orders, it had the measured easy direction for 16 and the anisotropy constant within a factor of two for 10, but another order can reverse its sign. r²SCAN has no unique form for spins that can tilt. On 60 random magnets with small cells, in the DFT code but with smearing, older PAW data and coarser k-meshes, the spin–orbit part in its multicollinear form, which we trust less, differed from the projected form's by a median of 21%, and had the other sign for 6. In the projected form, second variation came within 10% of self-consistent runs for 56 of the 58 of those that had both."}, "notes": ["With so heavy an element, second variation can be a third off a self-consistent result.", "The anisotropy is for 0 K, and includes the dipolar energy. We haven't tested the orbital moments against measurements.", "The remaining notes are on the crystal's structure and ground state.", "r²SCAN puts the magnetic metals Cr, Fe and Co too low in energy beside many of their compounds, so one that has been made can seem unstable, most of all where that element is among its competing phases.", "r²SCAN can give a metal moments that are too large, or that the real one lacks, and can choose the wrong order."], "values": {"anisotropy_constant_MJ_per_m3": 1.31, "anisotropy_energy_meV_per_magnetic_atom": 0.63, "easy_axis": "c", "direction_is_clear_of_the_k_point_error": true, "spin_magnetisation_T": 0.18, "orbital_moments_μB": {"spins along c": {"Hf": -0.002, "Zr": -0.001, "Co": 0.065}, "spins along a": {"Hf": -0.006, "Zr": 0.003, "Co": 0.069}}}, "structure": {"cell": {"a": 3.189, "c": 7.558}, "sites": [["Hf", "2g", 0, 0, 0.2904], ["Zr", "1c", 0.5, 0.5, 0], ["Co", "1d", 0.5, 0.5, 0.5]], "relaxed_in": "r²SCAN", "starting_structure": "a calculated one from the Alexandria database"}, "ground_state": {"method": "r²SCAN", "program": "dft", "energy_above_hull_meV_per_atom": 54, "magnetic_order": "ferromagnetic"}, "notes_on_the_results": {"notes": ["Spin–orbit coupling is added to the collinear state by second variation. In r²SCAN the spin moments within atomic spheres are Hf −0.03, Co 1.48 μB.", "The easy axis is c. Spins at right angles to it, along a, cost 0.63 meV per magnetic atom more, so K = 1.31 MJ/m³, to within about 0.12 from the k-points and how they are summed.", "In meV per magnetic atom, the energy along a less that along c is made of +0.53 from spin–orbit coupling in second variation with smearing, +0.11 from removing the smearing and −0.01 from the dipolar fields between the atoms (without a sample's shape). Half the change in each element's spin–orbit energy is Hf +0.59, Zr −0.15, Co −0.05. That splits what two elements cause together equally between them, and would add up to the first part if second order were exact.", "Orbital moments are means over a site's atoms, projected on orthogonalised (Löwdin) atomic orbitals, in second variation, and positive where parallel to the atom's spin.", "The anisotropy field 2|K|/M would be 18.2 T and the hardness 7.10, but no field, magnetic hardness or energy product is given as a value where μ₀M is under 0.2 T.", "The dipolar part is summed over the spin density of the run without spin–orbit coupling. It leaves out each atom's field on itself, taking an atom to be all the points that lie nearest to it.", "In its projected form, r²SCAN sees the spin density only along the direction that is being tested, so a tilt of the spins away from that direction has no exchange field.", "The finest k-mesh has 13,122 points. The directions' energies are summed on it by tetrahedra, which have no smearing but converge more slowly with the k-mesh. The density, the spin and orbital moments and the elements' shares have a Gaussian smearing of 0.1 eV. The PAW data and the cutoff, of 561 eV, are the defaults of the DFT code."]}, "run_times": {"this_property": ["r²SCAN single point (4 atoms, 486 k-points, spin-polarised): 38 s on 4 vCPUs (Intel Xeon).", "NumPy and SciPy, dipolar sum over the spin density: 3 s on 4 vCPUs (Intel Xeon).", "r²SCAN single point with force-theorem magnetic anisotropy, continued from the converged state, 2 runs (4 atoms, 486 k-points, spin-polarised): 3.6 min (3,888-point k-mesh for the non-self-consistent bands) and 7.1 min (13,122-point k-mesh for the non-self-consistent bands) on 4 vCPUs (Intel Xeon).", "Together these used 46 vCPU-minutes."]}}